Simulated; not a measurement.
{"formula": "Ba2Sr", "space_group": "Immm", "property": "relaxed structure and formation energy", "method": {"name": "r²SCAN", "program": "dft", "known_error": "On alloys and other crystals with few anions or none in our tests, it missed measured formation enthalpies by 0.05 eV per atom and volumes by 1.5% on average. Its competing phases and elements may have used any of our builds. Put on one zero, their energies agreed within 0.13 meV per atom in nine of ten, but about one magnetic run in fifty ended in another state."}, "notes": ["A learned potential took the relaxation's first steps, and DFT finished it. No distortion of lower symmetry was looked for, except any that an order of spins or orbitals brings, so the crystal may be unstable against one.", "The hull is built from a list of measured and predicted phases of these elements, in the same method. Most of those were relaxed by a learned potential and then loosely by DFT, which in a few left the potential's cell as it was.", "The states at the Fermi level are averaged over about 0.1 eV.", "The formation energy is relative to bcc Ba and fcc Sr (ferromagnetic in r²SCAN, unlike the real metal; the moments lower that metal by about 8 meV per Sr atom)."], "caution": "Some of these results are doubtful; see the notes after them.", "structure": {"cell": {"a": 4.309, "b": 6.823, "c": 12.968}, "sites": [["Ba", "4i", 0, 0, 0.3328], ["Sr", "2a", 0, 0, 0]], "relaxed_in": "r²SCAN", "before_relaxation": {"source": "a calculated one from the Alexandria database", "space_group": "Immm", "cell": {"a": 4.386, "b": 6.308, "c": 13.207}, "sites": [["Ba", "4i", 0, 0, 0.3343], ["Sr", "2a", 0, 0, 0]]}}, "values": {"formation_energy_eV_per_atom": 0.004, "energy_above_hull_meV_per_atom": 22, "cohesive_energy_eV_per_atom": 1.95, "band_gap_eV": 0.0, "states_at_fermi_level_per_eV_per_atom": 0.81, "unenhanced_sommerfeld_coefficient_mJ_per_K2_per_mol_of_atoms": 1.9, "density_g_per_cm3": 3.16, "volume_Å3_per_atom": 63.55, "magnetic_order": "ferromagnetic", "kind_of_order_is_decided_in_this_method": false, "net_moment_μB_per_formula_unit": 0.08, "dimensions_of_bonding": 3, "is_polar": false, "nearest_neighbours_Å": {"Ba–Ba": 4.31, "Sr–Sr": 4.31}, "neighbours": {"Ba": "7 Ba (2 at 4.31, 1 at 4.34 and 4 at 4.57 Å) and 5 Sr (1 at 4.32 and 4 at 4.58 Å) [cuboctahedron]", "Sr": "2 Sr at 4.31 Å and 10 Ba (2 at 4.32 and 8 at 4.58 Å) [cuboctahedron]"}, "lowest_mixture_of_other_formulas": [{"formula": "Ba13Sr2", "space_group": "P-1", "share_of_atoms": 0.753, "formation_energy_eV_per_atom": -0.022, "structure_is_from": "Alexandria"}, {"formula": "BaSr17", "space_group": "C2/m", "share_of_atoms": 0.247, "formation_energy_eV_per_atom": -0.006, "structure_is_by_analogy": true}], "energy_above_that_mixture_meV_per_atom": 22}, "notes_on_the_results": {"notes": ["Another structure of this formula, one from OQMD in space group I4/mmm, lies 9 meV per atom above the crystal.", "The magnetic order is undecided, since a rougher run with opposed spins, which are slight within the atomic spheres, ended near or below parallel spins and wasn't followed up. DFT often gives a metal weak moments that the real one lacks, so this one's may not be real."]}, "run_times": {"relaxation_and_ground_state": ["The learned potential PET-MAD, first guess at the structure, which DFT may not use (3 atoms): 12 s on 4 vCPUs (AMD EPYC).", "r²SCAN single point, 10 runs: from 6 s (3 atoms, 192 k-points, light settings) to 42 s (6 atoms, 120 k-points, spin-polarised, light settings) on 4 vCPUs (Intel Xeon), summing to 5.0 min.", "r²SCAN relaxation, 4 runs (3 atoms, 192 k-points): from 14 s (2 steps) to 2.4 min (spin-polarised, 8 steps) on 4 vCPUs (Intel Xeon), summing to 3.5 min.", "r²SCAN relaxation, 2 runs (3 atoms): 36 s (1,125 k-points, 8 steps) and 46 s (1,152 k-points, spin-polarised, 5 steps) on 16 vCPUs (Intel Xeon).", "r²SCAN single point with band energies (3 atoms, 1,152 k-points, bands at 193 k-points, spin-polarised): 28 s on 16 vCPUs (AMD EPYC).", "Together these used 64 vCPU-minutes."]}}